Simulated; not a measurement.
{"formula": "Sr2GaSbS5", "space_group": "Cmc2_1", "property": "dielectric response", "method": {"name": "r²SCAN perturbation theory, at 0 K", "program": "dft", "known_error": "In our tests against measurements, in r²SCAN, electronic permittivities of main-group and closed-shell compounds were typically 4% too high (65 crystals)."}, "notes": ["The indices and the reflectance, at normal incidence, hold well below the gap and above the vibrations, and the polarisability is by Clausius and Mossotti's relation. A single permittivity is a mean over directions, and the single index and the reflectance follow from the mean electronic permittivity. The principal indices are listed lowest first, and the birefringence is their spread.", "Tensors have x along a and y in the plane of a and b, and a Born tensor is that of the atom at its site's listed position, with a row for each direction of the field. An element's sites are numbered in the structure's order.", "The listed frequencies are harmonic, at Γ and transverse, with each degenerate set given once, and a negative one is imaginary. Stability away from Γ wasn't calculated.", "The values leave out spin–orbit coupling.", "The remaining notes are on the crystal's structure and ground state.", "The gap in r²SCAN is typically 20 to 30% too narrow, by our tests."], "caution": "Some of these results are doubtful; see the notes after them.", "structure": {"cell": {"a": 3.949, "b": 17.59, "c": 12.548}, "sites": [["Sr", "4a", 0, 0.1132, 0], ["Sr", "4a", 0, 0.1268, 0.3528], ["Ga", "4a", 0, 0.452, 0.2653], ["Sb", "4a", 0, 0.202, 0.6461], ["S", "4a", 0, 0.0153, 0.6749], ["S", "4a", 0, 0.2858, 0.0006], ["S", "4a", 0, 0.3249, 0.3078], ["S", "4a", 0, 0.3405, 0.6745], ["S", "4a", 0, 0.4917, 0.9253]], "relaxed_in": "r²SCAN", "starting_structure": "a calculated one from the Alexandria database"}, "values": {"static_permittivity": null, "electronic_permittivity": 6.36, "ionic_permittivity": null, "refractive_index": 2.52, "principal_refractive_indices": [2.418, 2.437, 2.702], "birefringence": 0.284, "reflectance_below_the_gap": 0.187, "electronic_polarisability_Å3_per_formula_unit": 33.4, "static_permittivity_tensor": null, "electronic_permittivity_tensor": [[7.3, 0, 0], [0, 5.94, 0], [0, 0, 5.85]], "born_charges_e": [{"site": "Sr1", "mean": 2.69, "tensor": [[2.31, 0, 0], [0, 2.72, 0.16], [0, 0.39, 3.04]]}, {"site": "Sr2", "mean": 2.7, "tensor": [[2.5, 0, 0], [0, 2.9, -0.3], [0, 0.38, 2.71]]}, {"site": "Ga", "mean": 2.48, "tensor": [[3.07, 0, 0], [0, 2.57, 0.05], [0, 0.58, 1.79]]}, {"site": "Sb", "mean": 4.22, "tensor": [[6.44, 0, 0], [0, 3.1, -0.61], [0, -0.4, 3.13]]}, {"site": "S1", "mean": -2.21, "tensor": [[-2.82, 0, 0], [0, -2.37, -0.08], [0, -0.16, -1.44]]}, {"site": "S2", "mean": -2.82, "tensor": [[-4.48, 0, 0], [0, -1.29, 0.1], [0, 0.11, -2.68]]}, {"site": "S3", "mean": -2.86, "tensor": [[-3.52, 0, 0], [0, -2.38, -0.41], [0, -0.49, -2.67]]}, {"site": "S4", "mean": -2.14, "tensor": [[-1.65, 0, 0], [0, -2.93, -0.3], [0, -0.1, -1.84]]}, {"site": "S5", "mean": -2.07, "tensor": [[-1.84, 0, 0], [0, -2.33, -0.01], [0, 0.26, -2.02]]}], "infrared_active_frequencies_cm-1": [-42, 39, 60, 64, 77, 80, 83, 85, 86, 95, 96, 98, 101, 109, 116, 119, 141, 146, 157, 160, 180, 182, 183, 186, 193, 198, 209, 219, 221, 245, 250, 252, 265, 276, 299, 304, 317, 320, 327, 332, 368, 383], "permittivity_that_each_adds": null, "other_optical_frequencies_cm-1": [-25, 70, 79, 84, 114, 186, 187, 206, 277], "highest_polar_longitudinal_frequency_cm-1": 384}, "ground_state": {"method": "r²SCAN", "program": "dft", "energy_above_hull_meV_per_atom": 31, "magnetic_order": "none"}, "notes_on_the_results": {"notes": ["The static permittivity is too unsure to count as a result. A vibration at Γ is imaginary, at 42i cm⁻¹, so in r²SCAN the crystal would distort, unless zero-point motion or heat holds it. The ions' response holds only at a minimum. Moving the atoms along the vibration at 42i cm⁻¹ would lower the space group to Cc. From the electrons and the real vibrations alone, the static permittivity would be 19.5 along a, 16.0 along b and 18.0 along c, with a mean of 17.8. That leaves out a polar vibration that came out imaginary or at zero, so a real crystal's value may be far higher for a field along that vibration's dipole.", "The lowest optical vibration's kinetic energy is 59% Sb and 36% S, and the highest one's 70% S and 30% Ga.", "By site, the lowest vibration's kinetic energy is 59% Sb, 22% S3 and 13% S2."]}, "run_times": {"this_property": ["r²SCAN DFPT Γ-point phonons, permittivity and Born charges with their ground state (18 atoms, 40 k-points, further k-points of its own for the field's response): 2.4 min on 16 vCPUs (Intel Xeon)."]}}